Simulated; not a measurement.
{"formula": "KYRuH6", "space_group": "F-43m", "property": "Bader charges", "method": {"name": "r²SCAN, with Bader's analysis of the density", "program": "our DFT code", "known_error": "In our tests on over 100 crystals, our DFT code's and VASP's mean charges of an element differed by 0.01 e in the median, and by about 0.3 e at most, in perchlorates, where our DFT code's match a calculation with all the electrons."}, "notes": ["A Bader charge is not an oxidation state: in a salt it's usually smaller, and in an alloy it also counts how the atoms share the space.", "Our own script averages the atoms' charges, and gives any maximum of the density on a bond between two like atoms of a non-metal or metalloid to those atoms.", "The remaining notes are on the crystal's structure and ground state.", "The gap in r²SCAN is typically 20 to 30% too narrow, by our tests."], "values": {"mean_charges_e": {"K": 0.73, "Y": 2.05, "Ru": 0.06, "H": -0.47}, "mean_basin_volumes_Å3": {"K": 15.7, "Y": 15.8, "Ru": 16.6, "H": 8.1}}, "structure": {"cell": {"a": 7.286}, "sites": [["K", "4a", 0, 0, 0], ["Y", "4b", 0.5, 0.5, 0.5], ["Ru", "4c", 0.25, 0.25, 0.25], ["H", "24g", 0.0154, 0.25, 0.25]], "relaxed_in": "r²SCAN", "starting_structure": "a calculated one, made by putting other elements into a structure from the Materials Project or the Crystallography Open Database and relaxing it with the learned potential PET-OMat"}, "ground_state": {"method": "r²SCAN", "program": "our DFT code", "energy_above_hull_meV_per_atom": 0, "magnetic_order": "none"}, "run_times": {"this_property": ["Our DFT code, r²SCAN single point with Bader charges (9 atoms, 7×7×7 k-mesh): 10 s on 4 vCPUs (Intel Xeon)."]}}